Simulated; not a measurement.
{"series": "Cr in the voids of amorphous Ta–Si–N with about 2.5 to 3 Ta to each Si", "what_changes": "the share of N", "about": "These values are gathered from the members' own records, and the series may have further members that aren't given here. A pair of members is compared in the methods that have both. The methods disagree on it if two put it in opposite orders, each by more than any stated margin, and it's otherwise too close to tell if one is within that margin. Signs are counted likewise. A percentage is null where the mean size is within the margin. Agreement between methods doesn't show that they're right.", "quantities": [{"quantity": "the mean solution energy of an extra atom that was put into a void, against its element, in eV", "methods_and_checks": ["Plane-wave PAW DFT, on paths that a learned potential proposed, in cells of 100 to 120 atoms that learned potentials quenched. The other methods are single points on them, and PBEsol's and RPBE's are scaled to their own volumes. This missed its check. It rests on three loose measurements of Cu's activation energy, with a mark of 25% on average. The last probably includes the energy of solution, and our mean top over the element is 58% under it. We found no value that we could use for amorphous Ta–N, Ta–Si–N, Ti–Si–N, W–N or a carbide. In 32 scored cases in metallic glasses the same barrier was on average 53% off, and too low in all. So these single hops' barriers and rates shouldn't be taken for those of long-range diffusion. No solution energy was checked. Sites differ, so in nitrides and carbides a case's mean solution energy has a standard error of about 0.24 eV (34% of its typical size), and its mean barrier one of 0.23 eV (18%). In other hosts those are 0.16 eV (26%) and 0.18 eV (16%)."], "members": [{"member": "amorphous Ta₇₅Si₂₅"}, {"member": "amorphous Ta₅₀Si₂₀N₃₀"}, {"member": "amorphous Ta₃₆Si₁₄N₅₀"}]}, {"quantity": "the mean barrier of the lowest single hop that was found from where it came to rest, in eV", "methods_and_checks": ["Plane-wave PAW DFT, on paths that a learned potential proposed, in cells of 100 to 120 atoms that learned potentials quenched. The other methods are single points on them, and PBEsol's and RPBE's are scaled to their own volumes. This missed its check. It rests on three loose measurements of Cu's activation energy, with a mark of 25% on average. The last probably includes the energy of solution, and our mean top over the element is 58% under it. We found no value that we could use for amorphous Ta–N, Ta–Si–N, Ti–Si–N, W–N or a carbide. In 32 scored cases in metallic glasses the same barrier was on average 53% off, and too low in all. So these single hops' barriers and rates shouldn't be taken for those of long-range diffusion. No solution energy was checked. Sites differ, so in nitrides and carbides a case's mean solution energy has a standard error of about 0.24 eV (34% of its typical size), and its mean barrier one of 0.23 eV (18%). In other hosts those are 0.16 eV (26%) and 0.18 eV (16%)."]}, {"quantity": "the mean energy at that hop's top, against the guest's element, in eV", "methods_and_checks": ["Plane-wave PAW DFT, on paths that a learned potential proposed, in cells of 100 to 120 atoms that learned potentials quenched. The other methods are single points on them, and PBEsol's and RPBE's are scaled to their own volumes. This missed its check. It rests on three loose measurements of Cu's activation energy, with a mark of 25% on average. The last probably includes the energy of solution, and our mean top over the element is 58% under it. We found no value that we could use for amorphous Ta–N, Ta–Si–N, Ti–Si–N, W–N or a carbide. In 32 scored cases in metallic glasses the same barrier was on average 53% off, and too low in all. So these single hops' barriers and rates shouldn't be taken for those of long-range diffusion. No solution energy was checked. Sites differ, so in nitrides and carbides a case's mean solution energy has a standard error of about 0.24 eV (34% of its typical size), and its mean barrier one of 0.23 eV (18%). In other hosts those are 0.16 eV (26%) and 0.18 eV (16%)."], "members": [{"member": "amorphous Ta₇₅Si₂₅"}, {"member": "amorphous Ta₅₀Si₂₀N₃₀"}, {"member": "amorphous Ta₃₆Si₁₄N₅₀"}]}]}